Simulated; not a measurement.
{"step": "CH* → C* + H*", "face": "ZrSi₂(021)", "about": "Part of a network of reactions for the thermal atomic layer deposition of ZrSi2 on itself. The slab was cut from the crystal at rev-vdW-DF2's lattice (a = 3.698, b = 14.789, c = 3.674 Å), and is 8.9 Å thick, with its lowest 56% of atoms held and Si outermost. In rev-vdW-DF2 it had the lowest surface energy, by only 2.8%, of 36 endings of 9 low-index faces that aren't polar, each in its smallest cell, at chemical potentials midway between those of the film's equilibria with its two neighbouring solids. In rev-vdW-DF2's tests of this slab with Cl, CO and an adatom, a finer k-mesh than the energies' moved an energy of adsorption by up to 0.02 eV (1.3%), a wider cell (where the site was the same) by 0.03 eV (2.3%), and more held layers by 0.10 eV (7.1%), where the percentages are of those energies' mean size. By rev-vdW-DF2's static energies this ending would take up more Si even at the film's Si-poor limit, so a lone fragment here binds to a face that would probably be partly covered.", "method": "Plane-wave PAW DFT in our DFT code. rev-vdW-DF2 made the structures and vibrations, from starts that learned potentials proposed, and r²SCAN+rVV10, optB88-vdW and RPBE are single points on those structures. optB88-vdW is close kin to rev-vdW-DF2, so their agreement shows little, and RPBE has no dispersion, so it binds large fragments too weakly. A star marks what is adsorbed. Each fragment is alone in its cell on a clean face, where a film that grows is crowded and rough. Energies are electronic, with no zero-point energy unless they say so. The slab is Zr18Si36, with its lowest 30 atoms held, in a cell of 0.92 nm² by 25 Å, with a dipole correction. Its k-mesh is 2×2 shifted for structures and 3×3 for energies, which are extrapolated from a Gaussian smearing of 0.2 eV. Each energy had a search for lower electronic states. rev-vdW-DF2's also tested for a magnet, and the other methods have spin only where it found one. Wavenumbers are with the slab held still, so by the reduced mass the stretch of a bond to one of its atoms is too low, by up to about half where that atom is much the lighter. Reactants and products are each at their lowest found, and apart, from runs that aren't among those timed here. Atoms count as bonded within 1.22 times the sum of their covalent radii plus 0.1 Å, and hollows of different stacking aren't told apart.", "search": "The learned potential PET-MAD began 18 scans and 40 guesses with the bonds half made, and refined the lowest, which it also tried at 24 other places. Another learned potential climbed from 32 copies of the lowest tops. DFT tried 2 of the lowest paths, and a lower one may exist. Moves between sites and conformers are taken to be faster than the step. One calculator jumped between all these structures, which is the likely cause of any warning on its trajectory's energy.", "known_errors": ["Against 15 barriers of small molecules on Ru, Rh, Ir and NiAl, derived from measurements (three are those of functionals that match molecular beams, one of them RPBE), the mean absolute error was 0.41 eV (46% of the mean size) in rev-vdW-DF2, 0.50 (55%) in r²SCAN+rVV10, 0.35 (39%) in optB88-vdW and 0.16 (18%) in RPBE. On average rev-vdW-DF2 put the 7 from the gas 0.56 eV (77%) too low, the 5 splittings on the surface 0.29 eV (31%) too low and the 3 recombinations 0.28 eV (22%) too high. In rev-vdW-DF2, 29 differences between them of over 0.2 eV (0.87 on average) were 58% off, and 86% had the right sign. So rev-vdW-DF2 missed our pass mark (0.2 eV and 25%, with differences under 50% off and 85% right in sign). RPBE met it. Trends between faces are barely tested. No measured case had a halogen, a precursor or a large ligand, or was on Mo or a silicide.", "A random 162 steps were searched again on PET-MAD alone, about three times as hard and from another seed. In rev-vdW-DF2 its top was over 0.1 eV lower (about 14% of a typical barrier) in 24, and that much higher in 11. Only 10 of the lower ones were converged saddles that lead to the products, and those were at most 0.5 eV lower.", "As a test of the program alone, VASP made r²SCAN+rVV10 single points on the same structures for 1099 steps of smaller fragments without spin. Its barriers differed from our DFT code's by a mean 0.004 eV (0.6% of their mean size), and by at most 0.03."], "outcome": "The top is a saddle that was converged on DFT's forces, with a negative curvature along its mode. DFT relaxations from its two sides gave the structures before and after it. Those could stop at 0.05 eV/Å, so either may be a shelf and no true minimum.", "top_above_the_reactants_eV": {"rev-vdW-DF2": 1.62, "r²SCAN+rVV10": 1.73, "optB88-vdW": 1.6, "RPBE": 1.65, "range": "0.13 eV, 8% of their mean size (0.13 eV without RPBE)"}, "reaction_energy_eV": {"rev-vdW-DF2": 0.1, "r²SCAN+rVV10": 0.07, "optB88-vdW": 0.06, "RPBE": 0.19, "range": "0.13 eV, 124% of their mean size (0.04 eV without RPBE)", "signs": "agree"}, "rates": {"about": "By transition-state theory, at kT/h over the highest in free energy of the top and the two sides, with no tunnelling, diffusion or count of equivalent paths. Where two fragments meet, a constant is per site, and is to be multiplied by both coverages. The adsorbate's atoms vibrate harmonically on a rigid slab, with imaginary modes and those under 50 cm⁻¹ raised to that, which understates the entropy of what is loosely bound.", "°C": [200, 300, 400], "forward": {"rev-vdW-DF2_zero_point_change_to_the_top_eV": -0.13, "rev-vdW-DF2_prefactor_over_the_top_at_300_°C_per_s": "8.9e+12", "log10_rate_constant_per_s": {"rev-vdW-DF2": [-3.0, -0.1, 1.9], "r²SCAN+rVV10": [-4.1, -1.1, 1.0], "optB88-vdW": [-2.8, 0.0, 2.0], "RPBE": [-3.4, -0.5, 1.6], "range": [1.3, 1.1, 1.0], "range_without_RPBE": [1.3, 1.1, 1.0]}}, "backward": {"rev-vdW-DF2_zero_point_change_to_the_top_eV": -0.05, "rev-vdW-DF2_prefactor_over_the_top_at_300_°C_per_s": "9.3e+12", "log10_rate_constant_per_s": {"rev-vdW-DF2": [-2.8, 0.0, 2.0], "r²SCAN+rVV10": [-4.2, -1.2, 1.0], "optB88-vdW": [-3.0, -0.1, 1.8], "RPBE": [-2.2, 0.5, 2.4], "range": [2.0, 1.7, 1.4], "range_without_RPBE": [1.4, 1.2, 1.0]}}}, "in_rev-vdW-DF2": {"apart": {"CH*": "C to 2 Si and 2 Zr", "C*": "C to 2 Si and 2 Zr", "H*": "H to 1 Si and 1 Zr"}, "along_the_path": {"before": {"eV_against_the_top_on_the_structures_mesh": -1.67, "parting_C1–H2_Å": 1.1, "bonded": "C to 2 Si and 2 Zr"}, "top": {"eV_against_the_top_on_the_structures_mesh": 0.0, "parting_C1–H2_Å": 1.68, "bonded": "C to 2 Si and 2 Zr; H to 1 Si"}, "after": {"eV_against_the_top_on_the_structures_mesh": -0.74, "parting_C1–H2_Å": 2.67, "bonded": "C to 2 Si and 2 Zr; H to 1 Si"}}, "at_the_top": {"bonds_to_the_slab_Å": {"C1–Si(s)": [1.8, 1.89], "C1–Zr(s)": [2.34, 2.34], "H2–Si(s)": [1.61]}, "bader_charge_e": -2.36, "bader_charges_e": {"C1": -2.04, "H2": -0.32}, "work_function_eV": {"clean": 4.95, "with_it": 4.8}, "d_band_centre_of_the_bonded_atoms_when_clean_eV": 1.29, "largest_move_of_a_slab_atom_Å": 0.28, "wavenumbers_cm-1": "1157i 360 385 559 811 1624", "structure_Å": "C1 0.00 0.00 0.09; H2 0.75 -0.50 1.51; Zr(s) -0.80 -1.71 -1.30; Zr(s) 1.28 1.39 -1.30; Si(s) -1.46 0.98 -0.28; Si(s) 1.56 -1.05 0.23"}}, "run_times": ["a search for a fragment's poses with the learned potential PET-MAD (56 atoms): 73 s on 16 vCPUs (Intel Xeon).", "a search for a step's saddles with the learned potential PET-MAD (56 atoms): 162 s on 16 vCPUs (AMD EPYC).", "rev-vdW-DF2 search for a saddle and its ends in our DFT code, with the learned potential PET-MAD choosing the steps (56 atoms): 1,190 s on 16 vCPUs (Intel Xeon).", "rev-vdW-DF2 relaxation of a slab in our DFT code (54 atoms): 18 s on 16 vCPUs (AMD EPYC).", "rev-vdW-DF2 single point on a slab in our DFT code, with a search for lower electronic states, 3 runs (54 to 56 atoms): 11 to 375 s each on 16 vCPUs (AMD EPYC, Intel Xeon).", "r²SCAN+rVV10 single point on a slab in our DFT code, with a search for lower electronic states, 2 runs (54 to 56 atoms): 62 to 105 s each on 16 vCPUs (AMD EPYC, Intel Xeon).", "optB88-vdW single point on a slab in our DFT code, with a search for lower electronic states, 2 runs (54 to 56 atoms): 50 to 69 s each on 16 vCPUs (Intel Xeon).", "RPBE single point on a slab in our DFT code, with a search for lower electronic states, 2 runs (54 to 56 atoms): 16 to 55 s each on 16 vCPUs (AMD EPYC, Intel Xeon).", "searches for saddles and their ends with a learned potential, and not DFT (56 atoms): 15 s on one shared H100.", "rev-vdW-DF2 force constants of an adsorbate by finite differences in our DFT code (56 atoms): 66 s on 16 vCPUs (AMD EPYC)."]}